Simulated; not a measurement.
{"material": "amorphous SiO₂/largely crystalline HfO₂ with an oxide layer of 75% Sn and 25% C", "family": "dipole layers between amorphous silica and largely crystalline hafnia", "design": {"dopant": "C", "codopant": "Sn", "share": 75}, "added_cations_1e14_per_cm2": {"C": 1.81, "Sn": 5.44}, "method": "Learned potentials made this structure. NEP89 quenched the two films, and PET-MAD relaxed them, and then, with every mass set to 25 u, melted the middle of the stack at 5000 K, held it at 3200 K for 4.5 ps, cooled it to 1400 K in 9 ps and then to 100 K, and relaxed it. r²SCAN at 500 eV (PAW, Γ point, dipole correction) then relaxed it for up to 12 steps, towards 0.12 eV/Å. Atoms tagged 0 stayed where the potentials put them, and those tagged 2 moved as one body. The undoped stacks' and crystalline oxides' values were calculated beforehand in the DFT code, with the same PAW files. A threshold shift is the vacuum step of a blank, which is the same stack with a layer of HfO₂, less this stack's. In trials with C alone, no chain of bonds joined the silica to the hafnia in 12 of 16 cells. The shift of such a cell is that of two separate faces with the oxide between them, and not of a bonded gate stack. About half of the carbon was free CO₂.", "check_against_measurements": "This method missed its check: for six elements, differences between mean shifts were 0.32 V off, where 0.25 was allowed and predicting no change gives 0.44. That supports a large change's direction, and not its size. The other quantities are unchecked. No measured shift was compared for C. No measured shift was compared for Sn.", "limits": "There is no silicon channel, gate metal or fixed charge, and the layer was put at the interface by hand. The potentials have no explicit long-range electrostatics. PET-MAD's energies favour large dipoles more than r²SCAN's do, so it probably exaggerates differences between layers. The slab's free faces can set its gap. The melt's height is fixed by an assumed volume for each oxide, which the added thickness mostly repeats.", "note": "This is one small glass. Its step scatters from glass to glass by 0.6 to 1.2 V, depending on the layer, so only the mean of many is a prediction. A state's shares are as the DFT code divides it among the atoms, and another division would give other shares.", "zero_of_the_shifts": "The blank only adds HfO₂ to HfO₂, which should shift nothing, yet its vacuum step lies 0.26 ± 0.05 V from that of the stack with no layer, for an unknown cause. So the zero of these shifts is unsure by about that much, and those from the blank were mostly more negative than the measured ones. This layer's mean shift is negative from the blank and positive from the stack with no layer, so the calculation doesn't show which way it moves a threshold.", "threshold_shift_of_all_cells_V": {"mean": -0.036, "standard_error": 0.083, "cells": 109, "mean_from_the_stack_with_no_layer": 0.243}, "r2SCAN": {"vacuum_step_hafnia_less_silica_eV": 2.02, "slab_gap_eV": 1.969, "highest_filled_state_shares": {"O": 0.95, "Si": 0.0, "Hf": 0.05, "C": 0.0, "Sn": 0.0}, "lowest_empty_state_shares": {"O": 0.64, "Si": 0.36, "Hf": 0.0, "C": 0.0, "Sn": 0.0}, "threshold_shift_V": -3.628, "largest_force_left_eV_per_angstrom": 0.97, "dopants": {"C": {"effective_coordination_number": 2.48, "oxygen_bond_angstrom": 1.226, "share_of_its_oxygens_on_Si": 0.0, "share_of_its_oxygens_on_Hf": 0.2}, "Sn": {"effective_coordination_number": 4.85, "oxygen_bond_angstrom": 2.026, "share_of_its_oxygens_on_Si": 0.1, "share_of_its_oxygens_on_Hf": 0.57}}, "Si_O_Si_bridges": 46, "oxygens_on_one_Si": 3, "O_O_bonds": 0}, "structure_from_the_learned_potentials": {"cell_angstrom": [10.5, 10.5, 30.0], "elements": "O O O Si O Si O Si O O O Si Si O Si O Si O O Si O O O Si Si O O O Si Si O Si O Si O Si O Si O Si O O Si O Si O O O O Si O O O O O O O O O O Si O Si O Si O O O O O Si O Hf Hf O Hf O O O O O O Hf O Hf Hf O Hf O Hf O O O O O Hf Hf Hf O O Hf O Hf O O O O Hf Hf O O O Hf O O O Hf O O Hf O O O Hf O O O O O O Hf O Hf O O O Hf O O Hf O O Hf O O O C O Sn Sn O O O Sn O O O C O Sn Sn O Sn O O O O O", "tags": "111010011010001111101001000000111001010101100100101101010011110010001110222112122122121111221112111212121121212122121122212221212111212212121221111111111111111111111111", "positions_angstrom": [[2.689, 5.651, 10.171], [4.019, 1.419, 12.448], [4.393, 0.703, 10.053], [3.048, 6.274, 8.727], [4.169, 5.783, 12.379], [3.704, 4.766, 6.262], [3.866, 1.414, 7.772], [4.411, 10.423, 13.032], [0.403, 9.131, 12.427], [5.513, 8.206, 5.647], [6.604, 4.926, 12.33], [8.765, 9.824, 6.58], [5.03, 0.634, 8.589], [2.208, 0.648, 5.823], [1.905, 8.84, 11.863], [4.727, 10.303, 14.583], [5.567, 8.08, 8.757], [5.783, 9.954, 12.22], [8.563, 1.552, 10.044], [8.962, 6.721, 6.771], [5.862, 6.625, 14.253], [8.94, 5.704, 8.05], [10.147, 10.12, 5.735], [2.67, 5.792, 11.824], [7.987, 1.631, 8.566], [7.657, 6.452, 5.8], [0.04, 3.918, 9.208], [5.44, 9.821, 7.697], [5.764, 9.775, 6.09], [8.961, 4.293, 8.847], [3.146, 9.467, 12.658], [6.621, 8.804, 11.506], [0.89, 1.34, 9.346], [3.611, 1.467, 6.172], [2.461, 5.691, 5.659], [5.672, 6.155, 12.759], [8.666, 0.412, 7.769], [9.052, 1.936, 11.541], [1.766, 6.825, 7.905], [0.869, 10.217, 9.398], [6.324, 6.992, 7.844], [7.824, 4.329, 10.056], [4.06, 2.081, 10.973], [6.371, 1.542, 8.639], [6.106, 6.777, 6.239], [9.242, 0.567, 12.34], [8.414, 3.063, 7.917], [5.112, 5.533, 5.836], [1.985, 9.474, 10.331], [1.471, 6.856, 6.296], [6.34, 8.924, 9.84], [9.967, 9.715, 10.061], [4.819, 0.511, 5.495], [1.982, 4.639, 12.724], [8.879, 8.308, 7.176], [5.382, 3.088, 10.847], [3.632, 4.993, 7.882], [3.628, 3.132, 5.849], [1.999, 7.247, 11.979], [0.004, 2.674, 11.46], [9.584, 9.644, 11.657], [6.041, 7.351, 11.734], [1.202, 9.896, 6.242], [1.726, 8.403, 5.762], [6.848, 3.754, 11.286], [1.096, 9.805, 7.846], [4.09, 7.516, 8.925], [7.354, 10.024, 5.763], [7.801, 2.743, 12.139], [2.605, 2.788, 10.511], [0.953, 2.765, 10.132], [10.402, 6.494, 6.029], [4.104, 9.51, 24.071], [9.361, 9.505, 24.083], [5.251, 0.757, 24.505], [3.069, 9.535, 20.32], [1.692, 2.493, 18.967], [0.324, 2.505, 22.686], [9.504, 0.714, 20.667], [5.576, 6.008, 22.686], [5.247, 4.259, 24.5], [4.401, 2.65, 18.601], [4.1, 6.006, 24.07], [8.107, 2.505, 22.5], [5.769, 0.755, 19.097], [1.442, 0.757, 22.968], [6.948, 4.305, 20.859], [0.389, 7.885, 19.116], [9.649, 2.373, 18.842], [8.356, 6.008, 20.394], [0.327, 9.506, 22.688], [8.102, 6.008, 22.499], [1.711, 0.734, 20.815], [7.968, 6.006, 15.978], [1.687, 4.43, 20.683], [1.437, 7.755, 22.964], [5.733, 4.309, 19.19], [3.104, 2.528, 20.335], [6.924, 9.532, 18.936], [2.811, 0.761, 24.444], [0.423, 0.738, 19.086], [0.004, 7.751, 24.498], [3.113, 6.074, 20.3], [5.246, 7.757, 24.502], [4.246, 7.838, 20.549], [6.962, 0.732, 20.857], [8.065, 0.757, 24.462], [5.734, 7.751, 19.129], [4.101, 2.506, 24.073], [1.71, 9.517, 18.876], [2.85, 6.003, 22.482], [9.468, 7.766, 20.612], [1.438, 4.255, 22.966], [2.856, 9.517, 22.483], [4.242, 0.79, 20.445], [5.582, 9.51, 22.691], [8.337, 2.433, 20.398], [3.678, 5.692, 15.891], [2.807, 4.258, 24.439], [9.359, 2.502, 24.083], [0.322, 6.004, 22.683], [6.89, 2.493, 18.988], [8.061, 7.757, 24.456], [6.692, 4.257, 22.982], [0.004, 4.254, 24.501], [4.219, 4.247, 20.594], [2.854, 2.504, 22.482], [2.011, 6.48, 18.588], [2.808, 7.759, 24.434], [9.429, 4.214, 20.622], [8.363, 9.52, 20.381], [6.949, 7.734, 20.834], [9.356, 6.003, 24.082], [1.448, 2.592, 15.373], [8.061, 4.256, 24.456], [8.111, 9.514, 22.5], [4.574, 9.513, 16.45], [0.008, 0.754, 24.503], [1.698, 7.743, 20.814], [6.696, 0.758, 22.985], [8.678, 0.487, 15.416], [5.581, 2.507, 22.692], [6.691, 7.758, 22.983], [7.026, 6.032, 18.862], [8.21, 8.791, 11.747], [9.781, 6.007, 18.842], [1.697, 1.682, 16.274], [5.644, 7.812, 16.91], [4.638, 2.57, 16.534], [0.328, 4.051, 19.144], [2.942, 1.337, 16.535], [2.906, 8.623, 16.146], [0.36, 4.295, 17.194], [5.931, 5.98, 16.1], [0.771, 1.087, 16.873], [4.567, 6.015, 18.836], [4.173, 3.309, 14.766], [8.352, 1.595, 15.431], [8.001, 2.706, 15.43], [2.18, 6.872, 16.574], [2.452, 4.325, 14.688], [4.431, 9.509, 18.581], [9.745, 5.82, 16.665], [0.266, 7.542, 16.976], [5.569, 0.855, 16.975], [5.824, 4.2, 17.008], [1.098, 5.755, 15.223], [9.706, 9.549, 18.798]]}, "structure_after_r2SCAN": {"cell_angstrom": [10.5, 10.5, 30.0], "elements": "O O O Si O Si O Si O O O Si Si O Si O Si O O Si O O O Si Si O O O Si Si O Si O Si O Si O Si O Si O O Si O Si O O O O Si O O O O O O O O O O Si O Si O Si O O O O O Si O Hf Hf O Hf O O O O O O Hf O Hf Hf O Hf O Hf O O O O O Hf Hf Hf O O Hf O Hf O O O O Hf Hf O O O Hf O O O Hf O O Hf O O O Hf O O O O O O Hf O Hf O O O Hf O O Hf O O Hf O O O C O Sn Sn O O O Sn O O O C O Sn Sn O Sn O O O O O", "tags": "111010011010001111101001000000111001010101100100101101010011110010001110222112122122121111221112111212121121212122121122212221212111212212121221111111111111111111111111", "positions_angstrom": [[2.495, 5.748, 10.12], [4.169, 1.682, 12.399], [4.392, 0.792, 10.046], [3.048, 6.274, 8.727], [4.172, 5.516, 12.05], [3.704, 4.766, 6.262], [3.866, 1.414, 7.772], [4.381, 10.658, 12.957], [0.399, 8.99, 12.303], [5.513, 8.206, 5.647], [6.622, 4.974, 12.365], [8.765, 9.824, 6.58], [5.03, 0.634, 8.589], [2.208, 0.648, 5.823], [1.964, 8.998, 11.839], [4.742, 10.623, 14.481], [5.572, 8.049, 8.792], [5.661, 9.963, 12.146], [8.565, 1.566, 10.04], [8.962, 6.721, 6.771], [5.338, 6.648, 14.156], [8.94, 5.704, 8.05], [10.147, 10.12, 5.735], [2.664, 5.946, 11.754], [7.987, 1.631, 8.566], [7.657, 6.452, 5.8], [0.04, 3.918, 9.208], [5.44, 9.821, 7.697], [5.764, 9.775, 6.09], [8.961, 4.293, 8.847], [2.944, 9.957, 12.664], [6.554, 8.798, 11.527], [0.884, 1.381, 9.314], [3.611, 1.467, 6.172], [2.461, 5.691, 5.659], [5.518, 6.105, 12.702], [8.666, 0.412, 7.769], [9.057, 1.94, 11.547], [1.766, 6.825, 7.905], [0.849, 10.262, 9.383], [6.324, 6.992, 7.844], [7.856, 4.371, 10.066], [4.101, 2.236, 10.9], [6.371, 1.542, 8.639], [6.106, 6.777, 6.239], [9.291, 0.553, 12.311], [8.414, 3.063, 7.917], [5.112, 5.533, 5.836], [1.99, 9.563, 10.286], [1.471, 6.856, 6.296], [6.339, 8.926, 9.838], [9.944, 9.741, 10.028], [4.819, 0.511, 5.495], [1.66, 5.117, 12.625], [8.879, 8.308, 7.176], [5.425, 3.219, 10.706], [3.632, 4.993, 7.882], [3.628, 3.132, 5.849], [2.562, 7.534, 11.945], [0.008, 2.681, 11.45], [9.567, 9.612, 11.629], [5.952, 7.345, 11.718], [1.202, 9.896, 6.242], [1.726, 8.403, 5.762], [6.869, 3.815, 11.297], [1.096, 9.805, 7.846], [4.09, 7.516, 8.925], [7.354, 10.024, 5.763], [7.788, 2.745, 12.12], [2.604, 2.876, 10.464], [0.952, 2.797, 10.127], [10.402, 6.494, 6.029], [3.491, 10.245, 23.822], [8.748, 10.24, 23.834], [4.638, 1.492, 24.256], [2.447, 10.241, 20.096], [1.075, 3.186, 18.74], [-0.288, 3.24, 22.437], [8.892, 1.456, 20.392], [4.964, 6.744, 22.437], [4.634, 4.995, 24.251], [3.762, 3.384, 18.388], [3.487, 6.742, 23.821], [7.494, 3.24, 22.251], [5.163, 1.45, 18.896], [0.829, 1.492, 22.719], [6.353, 5.06, 20.588], [-0.19, 8.629, 18.85], [9.029, 3.151, 18.573], [7.775, 6.713, 20.117], [-0.285, 10.242, 22.438], [7.489, 6.744, 22.25], [1.102, 1.45, 20.572], [7.648, 6.574, 15.582], [1.089, 5.164, 20.421], [0.824, 8.491, 22.715], [5.099, 4.994, 18.985], [2.478, 3.231, 20.115], [6.318, 10.242, 18.687], [2.198, 1.497, 24.194], [-0.193, 1.46, 18.844], [-0.609, 8.487, 24.249], [2.511, 6.8, 20.086], [4.634, 8.493, 24.252], [3.645, 8.548, 20.369], [6.365, 1.444, 20.607], [7.452, 1.493, 24.212], [5.125, 8.447, 18.959], [3.488, 3.242, 23.824], [1.11, 10.271, 18.62], [2.237, 6.739, 22.232], [8.865, 8.461, 20.317], [0.825, 4.99, 22.716], [2.243, 10.253, 22.234], [3.628, 1.493, 20.196], [4.969, 10.245, 22.442], [7.735, 3.172, 20.151], [2.935, 6.217, 15.78], [2.194, 4.994, 24.19], [8.746, 3.238, 23.833], [-0.291, 6.739, 22.433], [6.261, 3.187, 18.769], [7.449, 8.493, 24.207], [6.079, 4.993, 22.733], [-0.609, 4.989, 24.251], [3.608, 4.947, 20.385], [2.241, 3.24, 22.233], [1.488, 7.321, 18.356], [2.195, 8.494, 24.184], [8.843, 4.954, 20.383], [7.766, 10.238, 20.128], [6.363, 8.415, 20.569], [8.743, 6.738, 23.832], [0.688, 3.211, 15.07], [7.448, 4.992, 24.207], [7.498, 10.25, 22.251], [4.138, 10.09, 16.301], [-0.605, 1.489, 24.254], [1.084, 8.492, 20.563], [6.083, 1.494, 22.736], [7.755, 0.617, 15.597], [4.968, 3.242, 22.443], [6.078, 8.493, 22.734], [6.454, 6.716, 18.498], [8.153, 8.817, 11.744], [9.218, 6.687, 18.523], [0.952, 2.367, 16.044], [5.19, 8.408, 16.7], [3.949, 3.248, 16.362], [-0.251, 4.768, 18.899], [2.183, 2.098, 16.385], [2.472, 9.29, 15.81], [0.085, 5.074, 16.981], [5.742, 6.594, 16.103], [0.009, 1.78, 16.626], [3.988, 6.722, 18.651], [3.464, 3.866, 14.588], [7.543, 1.752, 15.445], [7.309, 2.88, 15.278], [1.639, 7.607, 16.326], [1.749, 4.937, 14.674], [3.842, 10.128, 18.374], [9.389, 6.511, 16.367], [-0.247, 8.313, 16.711], [4.88, 1.534, 16.769], [5.248, 4.826, 16.812], [0.405, 6.5, 14.894], [9.094, 10.271, 18.546]]}, "run_times": ["melt and quench of 2 cells with the learned potential PET-MAD, 64 runs (168 atoms): 2,251 to 5,944 s each on 4 vCPUs (AMD EPYC, Intel Xeon).", "r²SCAN relaxation, 119 runs (168 atoms): 182 to 920 s each on 16 vCPUs (AMD EPYC, Intel Xeon).", "HSE06 single point, 4 runs (168 atoms): 528 to 928 s each on 16 vCPUs (AMD EPYC, Intel Xeon)."]}